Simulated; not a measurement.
{"formula": "La3Rh4Ga2", "space_group": "C2/m", "property": "plasma frequency and Fermi velocity", "method": {"name": "r²SCAN", "program": "The DFT code and BoltzTraP2 26.3.1", "known_error": "In our tests on 28 metals, its plasma frequencies missed the measured ones by 13% in the median and were mostly too high, most of all in the magnets Fe and FeSn, at 1.7 and 2.6 times the measured."}, "notes": ["BoltzTraP2 interpolated the bands from 2393 irreducible k-points. The sums over the Fermi surface are at 300 K, without spin–orbit coupling. The plasma frequency is Drude's, unscreened. All electrons are taken to have one mean free path λ, which isn't calculated. Correlations that make electrons heavier are left out."], "structure": {"cell": {"a": 10.425, "b": 4.234, "c": 8.68, "beta": 97.29}, "sites": [["La", "2a", 0, 0, 0], ["La", "4i", 0.3795, 0, 0.6206], ["Rh", "4i", 0.0948, 0, 0.6389], ["Rh", "4i", 0.2843, 0, 0.9098], ["Ga", "4i", 0.3183, 0, 0.2104]], "relaxed_in": "r²SCAN", "starting_structure": "a calculated one from the Alexandria database"}, "values": {"plasma_frequency_eV": 3.34, "rms_fermi_velocity_1e5_m_per_s": 4.02, "resistivity_times_mean_free_path_1e-16_ohm_m2": 19.0, "lowest_plasma_frequency_eV": 2.5, "highest_plasma_frequency_eV": 4.2, "resistivity_times_mean_free_path_along_best_axis_1e-16_ohm_m2": 13.5, "resistivity_times_mean_free_path_along_worst_axis_1e-16_ohm_m2": 29.7}, "ground_state": {"method": "r²SCAN", "program": "dft", "energy_above_hull_meV_per_atom": 41, "magnetic_order": "none"}, "notes_on_the_results": {"notes": ["The plasma frequency is 4.20 eV along b, 3.09 at 3° from c and 2.50 at 3° from the normal to the bc plane, with a root mean square of 3.34. On their own k-mesh, these sums have 0.56 states per eV and atom at the Fermi level.", "The resistivity times λ is 13.5 × 10⁻¹⁶ Ω m² along b, 19.8 along c and 29.7 normal to the bc plane, with a harmonic mean of 19.0."]}, "run_times": {"this_property": ["r²SCAN single point with band energies, 8 runs (9 atoms, 240 k-points): from 13 s (bands at 124 k-points) to 39 s (bands at 1,196 k-points) on 16 vCPUs (AMD EPYC), summing to 3.3 min.", "BoltzTraP2, band interpolation and Boltzmann transport, 4 runs (9 atoms, 5 bands): from 3 s (124 irreducible k-points) to 27 s (2,393 irreducible k-points) on 4 vCPUs (AMD EPYC), summing to 38 s.", "Together these used 55 vCPU-minutes."]}}